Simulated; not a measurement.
{"formula": "Pt2Cu3Ga", "space_group": "Pmm2", "property": "plasma frequency and Fermi velocity", "method": {"name": "r²SCAN", "program": "The DFT code and BoltzTraP2 26.3.1", "known_error": "In our tests on 28 metals, its plasma frequencies missed the measured ones by 13% in the median and were mostly too high, most of all in the magnets Fe and FeSn, at 1.7 and 2.6 times the measured."}, "notes": ["BoltzTraP2 interpolated the bands from 416 irreducible k-points. The sums over the Fermi surface are at 300 K, without spin–orbit coupling. The plasma frequency is Drude's, unscreened. All electrons are taken to have one mean free path λ, which isn't calculated. Correlations that make electrons heavier are left out."], "structure": {"cell": {"a": 2.736, "b": 4.106, "c": 7.102}, "sites": [["Pt", "1a", 0, 0, 0], ["Pt", "1b", 0, 0.5, 0.4886], ["Cu", "1c", 0.5, 0, 0.3344], ["Cu", "1c", 0.5, 0, 0.6634], ["Cu", "1d", 0.5, 0.5, 0.8219], ["Ga", "1d", 0.5, 0.5, 0.1604]], "relaxed_in": "r²SCAN", "starting_structure": "a calculated one from the Alexandria database"}, "values": {"plasma_frequency_eV": 5.76, "rms_fermi_velocity_1e5_m_per_s": 8.22, "resistivity_times_mean_free_path_1e-16_ohm_m2": 12.3, "lowest_plasma_frequency_eV": 5.17, "highest_plasma_frequency_eV": 6.19, "resistivity_times_mean_free_path_along_best_axis_1e-16_ohm_m2": 10.8, "resistivity_times_mean_free_path_along_worst_axis_1e-16_ohm_m2": 14.3}, "ground_state": {"method": "r²SCAN", "program": "dft", "energy_above_hull_meV_per_atom": 107, "magnetic_order": "none"}, "notes_on_the_results": {"notes": ["The plasma frequency is 6.19 eV along b, 5.88 along c and 5.17 along a, with a root mean square of 5.76. On their own k-mesh, these sums have 0.25 states per eV and atom at the Fermi level.", "The resistivity times λ is 10.8 × 10⁻¹⁶ Ω m² along b, 12.4 along c and 14.3 along a, with a harmonic mean of 12.3."]}, "run_times": {"this_property": ["r²SCAN single point with band energies, 2 runs (6 atoms, 560 k-points): 15 s (bands at 168 k-points) and 23 s (bands at 320 k-points) on 4 vCPUs (AMD EPYC).", "r²SCAN single point with band energies (6 atoms, 560 k-points, bands at 416 k-points): 7 s on 16 vCPUs (AMD EPYC).", "BoltzTraP2, band interpolation and Boltzmann transport, 2 runs (6 atoms, 5 bands): 11 s (416 irreducible k-points) and 13 s (168 irreducible k-points) on 4 vCPUs (AMD EPYC).", "Together these used 6.0 vCPU-minutes."]}}